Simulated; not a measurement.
{"formula": "Gd3Al5O12", "space_group": "Ia-3d", "property": "phonon spectrum", "method": {"name": "harmonic phonons by finite displacements in r²SCAN", "program": "The DFT code for the forces and phonopy 4.13 for the interpolation, with our own scripts for the force constants and sums", "known_error": "In our tests of r²SCAN on magnetic insulators, mostly with a U, the highest optical frequency at Γ, without any longitudinal shift, was typically 1% from the measured one and at worst 35% (17 crystals), and the entropy, which lacks the spins' part, up to 22% too low (4)."}, "notes": ["The force constants are from frozen waves at 2 distinct wavevectors, on a superlattice that is at least 12 Å across.", "Its magnetic state has less symmetry than its space group, as has any distortion that comes with it, which can split modes, and where it makes two kinds of one named point, the softer is listed.", "The LO–TO splitting is from Born charges and ε∞ found by perturbation theory with PBEsol, on the crystal as relaxed in PBEsol, so the longitudinal modes and the highest frequency are less sure than the rest.", "The sums over the modes are given whether or not the crystal survives to each temperature, and leave out anharmonicity, thermal expansion and the spins' part.", "An instability between the calculated wavevectors could be missed, as could a weak one to a uniform strain.", "The Debye temperature is that of a Debye spectrum with the same mean frequency, and can lie far from the usual one, which rests on the sound waves.", "The dispersion's lines are in the reciprocal axes of the conventional cell, and run from Γ up to the wave that doubles the primitive cell. A point with * is interpolated, which is least sure for the lowest branches, and can make a real mode imaginary. At ζ = 0 the longitudinal modes have their shift for that direction. The moments make some equivalent directions unlike. Each line is only one of those, and its indices don't say which. Only the lowest and the highest modes are listed, and … stands for the rest.", "The remaining notes are on the crystal's structure and ground state.", "The gap in r²SCAN is typically 20 to 30% too narrow, by our tests.", "r²SCAN can choose the wrong magnetic order, or give one to a crystal that really has none."], "caution": "The crystal's structure or ground state is in some doubt; see the notes after the results.", "structure": {"cell": {"a": 12.107}, "sites": [["Gd", "24c", 0.125, 0, 0.25], ["Al", "16a", 0, 0, 0], ["Al", "24d", 0.375, 0, 0.25], ["O", "96h", 0.0317, 0.049, 0.6483]], "relaxed_in": "r²SCAN", "starting_structure": "a calculated one from the Materials Project"}, "values": {"has_imaginary_modes": false, "highest_frequency_cm-1": 851, "optical_frequencies_at_gamma_cm-1": [92, 92, 92, 99, 99, 99, 106, 106, 106, 107, 107, 107, 111, 111, 111, 126, 126, 126, 127, 127, 135, 140, 146, 146, 146, 165, 165, 165, 167, 167, 167, 171, 171, 179, 179, 179, 205, 205, 205, 215, 215, 215, 235, 235, 235, 239, 239, 239, 239, 249, 249, 256, 256, 256, 276, 276, 276, 276, 276, 276, 278, 278, 278, 290, 290, 290, 297, 297, 297, 303, 303, 303, 309, 309, 313, 318, 318, 318, 319, 319, 319, 322, 322, 322, 331, 331, 348, 348, 348, 361, 361, 361, 362, 362, 362, 363, 363, 363, 363, 363, 363, 371, 371, 371, 383, 383, 383, 383, 383, 383, 383, 389, 389, 392, 392, 392, 395, 395, 395, 396, 404, 404, 404, 414, 423, 423, 427, 427, 427, 428, 428, 428, 431, 431, 431, 440, 440, 440, 441, 441, 441, 443, 443, 443, 456, 456, 456, 459, 463, 463, 463, 465, 465, 465, 500, 500, 500, 505, 505, 507, 507, 507, 511, 517, 517, 527, 527, 527, 530, 530, 532, 532, 532, 547, 547, 547, 555, 558, 558, 558, 567, 567, 567, 590, 590, 590, 605, 605, 632, 671, 671, 671, 683, 683, 683, 685, 685, 685, 689, 689, 689, 701, 701, 709, 709, 709, 712, 712, 712, 712, 712, 712, 738, 738, 740, 740, 740, 743, 743, 743, 743, 743, 765, 765, 765, 769, 771, 771, 771, 778, 778, 778, 829, 840, 840, 840, 851], "frequencies_at_zone_boundary_cm-1": {"H": [88, 88, 90, 90, 90, 90, 91, 91, 91, 91, 91, 91, 114, 114, 114, 114, 114, 114, 117, 117, 117, 117, 144, 144, 144, 144, 144, 144, 170, 170, 170, 170, 170, 170, 173, 173, 177, 177, 177, 177, 217, 217, 217, 217, 217, 217, 234, 234, 261, 261, 261, 261, 263, 263, 263, 263, 263, 263, 265, 265, 275, 275, 275, 275, 275, 275, 285, 285, 285, 285, 285, 285, 302, 302, 302, 302, 302, 302, 320, 320, 320, 320, 320, 320, 322, 322, 324, 324, 324, 324, 348, 348, 348, 348, 348, 348, 359, 359, 359, 359, 359, 359, 374, 374, 381, 381, 381, 381, 394, 394, 394, 394, 394, 394, 400, 400, 400, 400, 400, 400, 413, 413, 413, 413, 413, 413, 416, 416, 416, 416, 419, 419, 422, 422, 422, 422, 422, 422, 433, 433, 433, 433, 433, 433, 447, 447, 447, 447, 456, 456, 464, 464, 464, 464, 464, 464, 491, 491, 491, 491, 491, 491, 533, 533, 533, 533, 533, 533, 536, 536, 536, 536, 536, 536, 538, 538, 538, 538, 551, 551, 557, 557, 557, 557, 557, 557, 597, 597, 597, 597, 597, 597, 671, 671, 671, 671, 690, 690, 690, 690, 696, 696, 696, 696, 696, 696, 706, 706, 706, 706, 706, 706, 728, 728, 728, 728, 728, 728, 743, 743, 743, 743, 743, 743, 749, 749, 782, 782, 782, 782, 782, 782, 799, 799, 832, 832, 832, 832, 832, 832]}, "dispersion_cm-1": {"(ζ, 0, 0)": {"ζ = 0": [0, 0, 0, 92, 92, 92, 99, 99, 99, 106, 106, 106, 107, 107, 107, 111, 111, 111, 126, 126, 127, 127, 131, 135, 140, 146, 146, 146, 165, 165, 167, 167, 167, "…", 778, 778, 778, 826, 829, 840, 840, 840, 851], "ζ = 1/2*": [54, 54, 89, 93, 93, 94, 94, 94, 98, 99, 102, 104, 104, 107, 107, 110, 113, 113, 118, 124, 125, 125, 136, "…", 829, 830, 837, 837, 837, 841], "ζ = 1": [88, 88, 90, 90, 90, 90, 91, 91, 91, 91, 91, 91, 114, 114, 114, 114, 114, 114, 117, 117, 117, 117, 144, 144, 144, 144, 144, 144, 170, 170, 170, 170, 170, 170, 173, 173, 177, 177, 177, 177, 217, 217, 217, 217, 217, 217, 234, 234, 261, 261, 261, 261, 263, 263, 263, 263, 263, 263, 265, 265, 275, 275, 275, 275, 275, 275, "…", 743, 743, 743, 743, 743, 743, 749, 749, 782, 782, 782, 782, 782, 782, 799, 799, 832, 832, 832, 832, 832, 832]}, "(ζ, ζ, 0)": {"ζ = 0": [0, 0, 0, 92, 92, 92, 99, 99, 99, 106, 106, 106, 107, 107, 107, 111, 111, 111, 126, 126, 127, 127, 131, 135, 140, 146, 146, 146, 165, 165, 167, 167, 167, "…", 778, 778, 778, 826, 829, 840, 840, 840, 851], "ζ = 1/4*": [40, 42, 68, 90, 92, 94, 96, 97, 100, 103, 104, 106, 106, 106, 107, "…", 830, 837, 840, 840, 845], "ζ = 1/2*": [73, 73, 76, 76, 95, 95, 97, 97, 102, 102, 104, 104, 106, 106, 108, 108, 120, 120, 125, 125, 125, 125, 135, 135, 146, 146, 149, 149, 152, 152, "…", 783, 783, 794, 794, 831, 831, 834, 834, 840, 840]}, "(ζ, ζ, ζ)": {"ζ = 0": [0, 0, 0, 92, 92, 92, 99, 99, 99, 106, 106, 106, 107, 107, 107, 111, 111, 111, 126, 126, 127, 127, 131, 135, 140, 146, 146, 146, 165, 165, 167, 167, 167, "…", 778, 778, 778, 826, 829, 840, 840, 840, 851], "ζ = 1/2*": [82, 82, 82, 82, 91, 91, 91, 91, 105, 105, 105, 105, 106, 106, 106, 106, 121, 121, 121, 121, 141, 141, 141, 141, 147, 147, 147, 147, 148, 148, 148, 148, 166, 166, 166, 166, 192, 192, 192, 192, 202, 202, 202, 202, 226, 226, 226, 226, 247, 247, 247, 247, 247, 247, 247, 247, 267, 267, 267, 267, "…", 749, 749, 749, 749, 755, 755, 755, 755, 772, 772, 772, 772, 814, 814, 814, 814, 839, 839, 839, 839], "ζ = 1": [88, 88, 90, 90, 90, 90, 91, 91, 91, 91, 91, 91, 114, 114, 114, 114, 114, 114, 117, 117, 117, 117, 144, 144, 144, 144, 144, 144, 170, 170, 170, 170, 170, 170, 173, 173, 177, 177, 177, 177, 217, 217, 217, 217, 217, 217, 234, 234, 261, 261, 261, 261, 263, 263, 263, 263, 263, 263, 265, 265, 275, 275, 275, 275, 275, 275, "…", 743, 743, 743, 743, 743, 743, 749, 749, 782, 782, 782, 782, 782, 782, 799, 799, 832, 832, 832, 832, 832, 832]}}, "density_of_states": {"bin_width_cm-1": 50, "percent_of_modes": [0, 3, 8, 6, 5, 8, 9, 10, 11, 7, 7, 5, 1, 6, 7, 4, 3, 0]}, "mean_frequency_cm-1": 421, "mean_frequency_by_element_cm-1": {"Gd": 145, "Al": 447, "O": 478}, "debye_temperature_of_the_mean_frequency_K": 807, "widest_gap_cm-1": 39, "branch_groups": [{"branches": 192, "range_cm-1": [0, 632], "kinetic_energy_percent": {"O": 57, "Al": 24, "Gd": 19}}, {"branches": 48, "range_cm-1": [671, 851], "kinetic_energy_percent": {"O": 72, "Al": 28}}], "zero_point_energy_meV_per_atom": 78.2, "vibrational_free_energy_meV_per_atom": {"50 K": 78, "100 K": 77, "200 K": 71, "298 K": 58, "600 K": -14, "1000 K": -164}, "vibrational_entropy_J_per_K_mol_atoms": {"50 K": 0.7, "100 K": 3.0, "200 K": 9.3, "298 K": 15.4, "600 K": 29.7, "1000 K": 41.7}, "isochoric_heat_capacity_J_per_K_mol_atoms": {"50 K": 1.7, "100 K": 5.6, "200 K": 13.0, "298 K": 17.6, "600 K": 22.6, "1000 K": 24.0}, "isochoric_specific_heat_at_298_K_J_per_g_K": 0.441, "mean_on_site_force_constant_N_per_m": {"Gd": 253, "Al": 375, "O": 245}, "rms_displacement_along_one_axis_at_298_K_Å": {"Gd": 0.059, "Al": 0.058, "O": 0.067}, "rms_displacement_along_one_axis_at_0_K_Å": {"Gd": 0.03, "Al": 0.042, "O": 0.051}}, "ground_state": {"method": "r²SCAN", "program": "dft", "energy_above_hull_meV_per_atom": 0, "magnetic_order": "antiferromagnetic", "kind_of_order_is_decided_in_this_method": false}, "notes_on_the_results": {"notes": ["The optical frequencies at Γ are without the shift of the longitudinal modes, which takes none above the highest.", "The zone's boundary is listed only where a wave doubles the cell. The softest mode there has 90% of its kinetic energy on Gd. Gd moves furthest.", "The forces are those of its calculated antiferromagnetic order at 0 K.", "The remaining notes are on the crystal's structure and ground state.", "The magnetic order is undecided, since the lowest states are too close to rank with confidence.", "The gap depends on the order: in r²SCAN and on the same k-points, another state, with a net moment of 7.0 μB per formula unit, has a gap that is 0.13 eV narrower."]}, "run_times": {"this_property": ["r²SCAN single point, 100 runs (spin-polarised): from 68 s (80 atoms, 16 k-points) to 6.7 min (160 atoms, 2×2×2 k-mesh) on 16 vCPUs, summing to 3.1 h.", "PBEsol single point, 2 runs (80 atoms, spin-polarised): 39 s (3×3×3 k-mesh) and 51 s (45 k-points) on 16 vCPUs (AMD EPYC).", "PBEsol relaxation (80 atoms, 3×3×3 k-mesh, spin-polarised, 7 steps): 59 s on 16 vCPUs (AMD EPYC).", "PBEsol single point with band energies, 2 runs (80 atoms, 45 k-points, spin-polarised): 88 s (bands at 16 k-points) and 2.2 min (bands at 30 k-points) on 16 vCPUs (AMD EPYC).", "PBEsol DFPT permittivity and Born charges with their ground state (80 atoms, 16 k-points, 16-point k-mesh for the field's response in a reduced basis, spin-polarised): 14 min on 32 vCPUs (AMD EPYC).", "phonopy, phonon spectrum and thermal properties from given force constants (80 atoms): 28 s on 4 vCPUs (AMD EPYC).", "phonopy, phonon density of states from given force constants (80 atoms): 7 s on 4 vCPUs (AMD EPYC).", "phonopy, phonon dispersion from given force constants (80 atoms): 4 s on 4 vCPUs (AMD EPYC).", "Together these used 59 vCPU-hours."]}}